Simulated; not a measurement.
{"subject": "A step of wet etching: the Sn–O bond of SnF₃–OSn(OH)₃, attacked in water by water, with 3 further water molecules", "context": "The cluster is a free molecule that stands for one site of SnO₂, with no lattice to hold it. A metal starts with at most four neighbours here, fewer than it has in many solids, and so may react far more easily than its film. Its levels include its uptake of water, which is taken to be fast, so they aren't like for like with a nonmetal's. It can take up only the case's own few waters, which it shares with any second metal, so it may still have too few. The etchant is met in rinses and every aqueous bath. Clusters and etchants are crossed systematically, so this needn't be a workable etch, and one step's rate isn't a film's etch rate.", "cluster_smiles": "[OH][Sn]([OH])([OH])[O:2][Sn:1]([F])([F])[F]", "etchant_smiles": "[OH2:3]", "numbered_atoms": "1 is the centre, 2 leaves it, and 3 or an atom like it attacks. Protons on N, O, S and halogens are free to move, so the names are of the starting forms.", "total_charge": 0, "method": {"search": "A learned potential (OrbMol-v2), with a correction for the solvent that we fitted to DFT, searched at random for the complexes, intermediates and saddles, with protons passing directly or by way of the other molecules. It kept only paths on which the named etchant breaks the named bond, though a water may bind the centre too, and which leave the cluster's other bonds whole. So an attack by another of the molecules, on another bond or on a capping group may be faster. It also left out structures with a further bridge to a metal, which can be much lower. Most of that search ran on a quicker network that we taught to copy the potential, which then refined the lowest. A second search tried more of the waters on each metal, and other ways of sharing them and their protons, at the minima and saddles of the likelier paths, and a third did so again at those that then seemed to decide the barrier. DFT converged those that seemed clearly lower, and ωB97M-V chose among them. B3LYP-D4 binds each of a metal's ligands about 10 kJ/mol more weakly than ωB97M-V. That, and its liking for H₃O⁺, were then allowed for in choosing those forms, the paths and the side wells. All structures are closed shells, so no path by way of radicals, or of the solid's own electrons and holes, was searched.", "structures_and_vibrations": "B3LYP-D4 in PySCF, in a C-PCM continuum of water with SMD's radii (but at least 2 Å for metals), then converged the lowest candidates, followed each saddle downhill to both its ends by relaxations in short steps, and gave the vibrations, by differences of its forces. Its basis is def2-SVP on H to F, and def2-TZVP on heavier atoms without the main groups' f functions, with diffuse functions on N, chalcogens and halogens. Every structure, vibration and energy here is from DFT or beyond. ", "energies": "Final energies are single points by PySCF, in the def2-TZVPD basis with density fitting, in SMD's continuum of water at 25 °C, with SMD18's radii for Br and I and at least 2 Å for each metal. Elements past Kr have def2's scalar-relativistic core potentials, and there is no other relativity, no spin–orbit coupling and no counterpoise correction. The second continuum is C-PCM, with 1.2 times the van der Waals radii (1.32 Å for H, and at least 2.4 Å for metals) and no surface tensions. The values in a vacuum are on the same structures. There most ions with two or more negative charges don't bind their last electrons, which only the basis holds in. CCSD(T) is a composite estimate of its basis limit in a vacuum, with ωB97M-V's solvation energy added: Hartree–Fock in quadruple zeta, MP2's correlation extrapolated from triple and quadruple zeta (both by PySCF), and Psi4's DLPNO-CCSD(T) less its local MP2 in triple zeta, with its normal cut-offs, but for a tight one on pairs and looser ones on triples. The bases are jun-cc-pV(n+d)Z for H, B to F and Al to Cl, cc-pwCVnZ for the d block, and aug-cc-pwCVnZ less its highest diffuse shell for the heavier p block, with core potentials from Cu on. The d block's outer cores and the heavier p block's d shells are correlated, and other cores are frozen. On 14 small reactions of ours, the local approximation was 0.014 eV (0.6% of their mean size) from canonical CCSD(T) on average, and at most 0.04 eV (3%), and bound every complex a little too weakly.", "charges_and_bond_orders": "Charges, Wiberg's bond orders (both in intrinsic atomic orbitals) and frontier levels are ωB97M-V's in SMD. Atoms are numbered by their lines in that point's own structure, and angles are in degrees.", "free_energies": "A free energy adds to each method's energy the zero-point and thermal terms of a rigid rotor and harmonic oscillator, with Grimme's free-rotor entropy for soft modes, at 1 mol/L. Each state is the lowest arrangement that was found for it, with no symmetry number or entropy of conformers, so values are for one bond. Changes of conformer and of hydrogen bonds, the moves of protons away from an intermediate's centre or within the reactants' and products' complexes, and a metal's uptake of water are all taken to be fast.", "barriers_and_rates": "The barrier is the largest rise in free energy along the path, from the separate reactants, their complex, or any intermediate that is reached before that rise's top. B3LYP-D4, with estimated thermal terms, judges which minima off the path are so reached. But where such a minimum seemed deep enough to raise the barrier, and its way in lay within about 30 kJ/mol of that top, ωB97M-V at 25 °C settles it for all methods. Every method's barrier is along the path that is lowest by ωB97M-V, which needn't be its own lowest. Rates are Eyring's, with no tunnelling or recrossing. The continuum is that of pure water at 25 °C at every temperature, which is a rough stand-in for a hot or concentrated bath, and its own entropy is counted in the energy. Bringing molecules together costs a gas's entropy here, so a barrier from the separate reactants probably grows too fast with temperature, by roughly 15 kJ/mol in 100 K, and these rates give no reliable activation energy."}, "known_errors": "These calculations missed their check against measurements, in every method. On 31 measured rates of molecules in water, ωB97M-V's barriers are 13 kJ/mol (17%) off on average, which is over a hundredfold in rate. It orders 49 of 53 clearly different pairs of molecules' rates rightly, but its differences are about as far off as the measured ones are large. Against 19 etch rates of Si, Ge and their compounds, each taken as one site's barrier, it's 27 kJ/mol (30%) off, and orders only 16 of 21 clear pairs rightly, so it doesn't predict selectivities. Its 22 activation energies are 30 kJ/mol (51%) too low on average. No molecule tested an oxidation, fluoride's attack on Si, or any bond of Si or Ge but Si–O, and nothing tested HfO₂, ZrO₂, a low-k film or any III–V compound but AlN. For metals, ωB97M-V's barriers are 15 kJ/mol (29%) too low on average for eight exchanges on dissolved Al and Ga. Against nine etch rates of metals' oxides they are 44 (54%) too low, and order only 8 of 14 clear pairs rightly. In our own tests, three new searches in place of the one, with an earlier and less thorough way of following them up, moved 102 barriers by 4 kJ/mol (6%) on average, 13 of them by over 10, and by at most 26. Converging and vibrating the structures again in a triple-zeta basis on every atom moved 21 smaller cases' barriers by 1.2 kJ/mol (1.4%) on average, and by at most 4. The forces leave out the grid's response. Adding it, on a finer grid, moved 34 structures' free energies by 0.3 kJ/mol on average (0.4% of a typical barrier), and by at most 3.", "separate_reactants": {"about": "The zero of every level is the cluster alone at 1 mol/L, and the etchant together with its waters at 13.8 mol/L, which is pure water's 55.3 shared among such clusters, each in the continuum. Its metal has taken up no more water there, so the other levels include any that it then binds.", "cluster": {"centre": "Sn6", "centre's_charge": 2.23, "centre's_neighbours": [{"atoms": "Sn6–O5", "group": "O(Sn), which leaves", "length_ang": 1.921, "bond_order": 0.82, "charge": -1.0, "hydrogen_bonds_accepted": 0}, {"atoms": "Sn6–F7", "group": "F", "length_ang": 1.934, "bond_order": 0.6, "charge": -0.6, "hydrogen_bonds_accepted": 0, "angle_from_the_leaving_atom": 111}, {"atoms": "Sn6–F8", "group": "F", "length_ang": 1.937, "bond_order": 0.59, "charge": -0.61, "hydrogen_bonds_accepted": 0, "angle_from_the_leaving_atom": 116}, {"atoms": "Sn6–F9", "group": "F", "length_ang": 1.938, "bond_order": 0.59, "charge": -0.61, "hydrogen_bonds_accepted": 0, "angle_from_the_leaving_atom": 116}], "highest_filled_eV": -11.684, "lowest_empty_eV": -1.224, "imaginary_modes_counted_as_real_per_cm": ["17i"]}, "etchant_with_its_waters": {"molecules": "4 H₂O", "highest_filled_eV": -11.552}}, "mechanism": "hydrolysis, in which the metal's uptake of water isn't counted as a step of its own", "lowest_path_found": [{"point": "the reactants' complex", "molecules": "Sn₂H₁₁O₈F₃", "free_energy_at_25_C_kJ_per_mol": {"ωB97M-V": -173.3, "PBE0-D3(BJ)": -153.7, "r²SCAN-D4": -185.4, "LC-ωPBE-D3(BJ)": -169.8, "ωB97M-V in C-PCM": -186.7}, "energy_without_thermal_terms_by_ωB97M-V_kJ_per_mol": -246.0, "centre": "Sn6", "centre's_charge": 2.09, "centre's_neighbours": [{"atoms": "Sn6–O5", "group": "OH(Sn), which leaves", "length_ang": 2.107, "bond_order": 0.42, "charge": -0.85, "hydrogen_bonds_accepted": 0}, {"atoms": "Sn6–F7", "group": "F", "length_ang": 1.994, "bond_order": 0.49, "charge": -0.67, "hydrogen_bonds_accepted": 0, "angle_from_the_leaving_atom": 91}, {"atoms": "Sn6–F8", "group": "F", "length_ang": 1.995, "bond_order": 0.48, "charge": -0.67, "hydrogen_bonds_accepted": 0, "angle_from_the_leaving_atom": 89}, {"atoms": "Sn6–F9", "group": "F", "length_ang": 1.995, "bond_order": 0.49, "charge": -0.67, "hydrogen_bonds_accepted": 0, "angle_from_the_leaving_atom": 176}, {"atoms": "Sn6–O11", "group": "OH", "length_ang": 2.036, "bond_order": 0.54, "charge": -0.88, "hydrogen_bonds_accepted": 1, "angle_from_the_leaving_atom": 87}, {"atoms": "Sn6–O13", "group": "OH₂", "length_ang": 2.168, "bond_order": 0.36, "charge": -0.73, "hydrogen_bonds_accepted": 0, "angle_from_the_leaving_atom": 88}]}, {"point": "saddle 1", "what": "Between the two ends of its descents, Sn6–O5 breaks.", "unstable_mode_per_cm": "62i", "that_mode_mostly_changes": ["O5–Sn6"], "free_energy_at_25_C_kJ_per_mol": {"ωB97M-V": -108.5, "PBE0-D3(BJ)": -90.6, "r²SCAN-D4": -118.3, "LC-ωPBE-D3(BJ)": -101.5, "ωB97M-V in C-PCM": -116.3}, "energy_without_thermal_terms_by_ωB97M-V_kJ_per_mol": -183.0, "centre": "Sn6", "centre's_charge": 2.1, "centre's_neighbours": [{"atoms": "Sn6–O5", "group": "OH(Sn), which leaves", "length_ang": 3.239, "bond_order": 0.04, "charge": -0.93, "hydrogen_bonds_accepted": 0}, {"atoms": "Sn6–F7", "group": "F", "length_ang": 1.967, "bond_order": 0.53, "charge": -0.65, "hydrogen_bonds_accepted": 0, "angle_from_the_leaving_atom": 172}, {"atoms": "Sn6–F8", "group": "F", "length_ang": 2.032, "bond_order": 0.42, "charge": -0.63, "hydrogen_bonds_accepted": 1, "angle_from_the_leaving_atom": 85}, {"atoms": "Sn6–F9", "group": "F", "length_ang": 2.002, "bond_order": 0.48, "charge": -0.67, "hydrogen_bonds_accepted": 0, "angle_from_the_leaving_atom": 93}, {"atoms": "Sn6–O11", "group": "OH", "length_ang": 1.989, "bond_order": 0.66, "charge": -0.9, "hydrogen_bonds_accepted": 1, "angle_from_the_leaving_atom": 60}, {"atoms": "Sn6–O13", "group": "OH", "length_ang": 2.0, "bond_order": 0.62, "charge": -0.86, "hydrogen_bonds_accepted": 1, "angle_from_the_leaving_atom": 76}]}, {"point": "the products' complex", "molecules": "SnH₅O₃F₃ + SnH₆O₅", "free_energy_at_25_C_kJ_per_mol": {"ωB97M-V": -139.9, "PBE0-D3(BJ)": -129.8, "r²SCAN-D4": -154.8, "LC-ωPBE-D3(BJ)": -139.9, "ωB97M-V in C-PCM": -147.2}, "energy_without_thermal_terms_by_ωB97M-V_kJ_per_mol": -212.7, "centre": "Sn6", "centre's_charge": 2.1, "centre's_neighbours": [{"atoms": "Sn6–O5", "group": "OH(Sn), which leaves", "length_ang": 4.112, "bond_order": 0, "charge": -0.86, "hydrogen_bonds_accepted": 1}, {"atoms": "Sn6–F7", "group": "F", "length_ang": 1.99, "bond_order": 0.49, "charge": -0.67, "hydrogen_bonds_accepted": 0}, {"atoms": "Sn6–F8", "group": "F", "length_ang": 1.992, "bond_order": 0.49, "charge": -0.67, "hydrogen_bonds_accepted": 0}, {"atoms": "Sn6–F9", "group": "F", "length_ang": 1.989, "bond_order": 0.49, "charge": -0.67, "hydrogen_bonds_accepted": 0}, {"atoms": "Sn6–O11", "group": "OH₂", "length_ang": 2.156, "bond_order": 0.36, "charge": -0.72, "hydrogen_bonds_accepted": 0}, {"atoms": "Sn6–O12", "group": "OH₂", "length_ang": 2.148, "bond_order": 0.37, "charge": -0.73, "hydrogen_bonds_accepted": 0}, {"atoms": "Sn6–O13", "group": "OH", "length_ang": 2.019, "bond_order": 0.56, "charge": -0.88, "hydrogen_bonds_accepted": 1}]}], "barrier": {"at_25_C_kJ_per_mol": {"ωB97M-V": 64.8, "PBE0-D3(BJ)": 63.1, "r²SCAN-D4": 67.0, "LC-ωPBE-D3(BJ)": 68.3, "ωB97M-V in C-PCM": 70.4}, "range_over_the_methods_kJ_per_mol": 7.3, "that_range_as_percent_of_ωB97M-V's_barrier": 11, "by_ωB97M-V_it_runs": "from the reactants' complex to saddle 1", "its_parts_by_ωB97M-V_kJ_per_mol": {"energy_in_a_vacuum": 34.8, "the_continuum": 28.2, "zero_point_energy": 0.9, "thermal_enthalpy": -1.1, "minus_T_times_entropy": 2.0}, "the_same_rise_by_the_structures'_B3LYP-D4_kJ_per_mol": 69.3}, "rates": [{"celsius": 25, "barrier_by_ωB97M-V_kJ_per_mol": 64.8, "log10_of_the_rate_per_second_in_pure_water": {"ωB97M-V": 1.4, "PBE0-D3(BJ)": 1.7, "r²SCAN-D4": 1.0, "LC-ωPBE-D3(BJ)": 0.8, "ωB97M-V in C-PCM": 0.5}}, {"celsius": 80, "barrier_by_ωB97M-V_kJ_per_mol": 65.3, "log10_of_the_rate_per_second_in_pure_water": {"ωB97M-V": 3.2, "PBE0-D3(BJ)": 3.5, "r²SCAN-D4": 2.9, "LC-ωPBE-D3(BJ)": 2.7, "ωB97M-V in C-PCM": 2.4}}, {"celsius": 160, "barrier_by_ωB97M-V_kJ_per_mol": 66.1, "log10_of_the_rate_per_second_in_pure_water": {"ωB97M-V": 5.0, "PBE0-D3(BJ)": 5.2, "r²SCAN-D4": 4.7, "LC-ωPBE-D3(BJ)": 4.6, "ωB97M-V in C-PCM": 4.3}}], "net_reaction": {"about": "That bond's reaction with the neutral reagent, between separate molecules in the continuum with no explicit water, each at 1 mol/L but for water, which is pure. Against eight measured equilibria, ωB97M-V's net reactions are 28 kJ/mol (109%) too favourable for the four in which HF replaces a borate's OH, and 6 (47%) off on average for the rest.", "smiles": "O + [OH][Sn]([OH])([OH])[O][Sn]([F])([F])[F] >> [OH][Sn]([F])([F])[F] + [OH][Sn]([OH])([OH])[OH]", "free_energy_at_25_C_kJ_per_mol": {"ωB97M-V": -9.1, "PBE0-D3(BJ)": -9.3, "r²SCAN-D4": -9.8, "LC-ωPBE-D3(BJ)": -7.4, "CCSD(T)": -6.1, "ωB97M-V in C-PCM": -7.6}, "energy_without_thermal_terms_by_ωB97M-V_kJ_per_mol": 14.5}, "starts_in_the_search": 12850, "series": ["MF₃–OM(OH)₃, in which what changes is the element M", "SnF₃–OSn(OH)₃ with each etchant"], "structures_ang": {"the separate cluster": ["O 1.405 0.342 2.378", "Sn 0.069 -0.420 1.141", "O -1.552 -0.878 2.164", "O 0.621 -1.930 -0.001", "O -0.396 0.989 -0.194", "Sn -0.381 1.027 -2.115", "F -0.782 2.805 -2.762", "F -1.673 -0.108 -3.007", "F 1.302 0.576 -2.963", "H 2.211 0.614 1.904", "H -1.670 -0.295 2.935", "H 0.848 -2.720 0.520"], "the reactants' complex": ["O -0.433 1.771 -0.484", "Sn 0.425 0.181 -1.426", "O 1.001 -1.524 -2.320", "O 1.215 1.377 -2.839", "O -0.510 -0.964 0.123", "Sn -0.636 -0.803 2.220", "F -0.398 -2.773 2.412", "F -2.612 -1.031 2.074", "F -0.800 -0.511 4.187", "O 2.132 0.334 -0.094", "O 1.365 -0.428 2.193", "O -1.555 -0.031 -2.460", "O -0.956 1.323 1.945", "H 0.033 2.599 -0.678", "H 0.857 -2.289 -1.740", "H 1.681 0.858 -3.514", "H -1.526 -0.453 -3.337", "H 1.643 0.152 2.920", "H -1.071 -1.674 -0.231", "H 1.901 0.036 0.872", "H -2.052 0.799 -2.571", "H 2.910 -0.177 -0.379", "H -0.765 1.597 0.962", "H -1.851 1.632 2.166"], "saddle 1": ["O -0.827 -0.114 1.875", "Sn -1.117 1.098 0.087", "O -1.062 2.381 -1.760", "O -1.154 2.789 1.163", "O -0.704 -0.481 -1.060", "Sn 1.814 -2.243 -0.040", "F 3.508 -3.116 0.451", "F 2.490 -0.505 0.767", "F 1.072 -3.936 -0.807", "O -3.115 0.850 0.074", "O 1.897 -1.323 -1.801", "O 1.057 1.541 0.108", "O 0.528 -2.282 1.491", "H -0.450 0.355 2.640", "H -1.381 1.946 -2.572", "H -2.070 3.045 1.356", "H 1.646 0.784 0.391", "H -0.071 -3.045 1.427", "H 0.155 -0.435 -1.522", "H 1.698 -1.949 -2.519", "H 1.289 2.304 0.665", "H -3.366 0.084 -0.465", "H -1.545 3.223 -1.694", "H -0.290 -0.971 1.746"], "the products' complex": ["O -1.460 0.972 -0.933", "Sn -0.185 -0.050 -2.126", "O 1.383 1.089 -1.114", "O 0.654 0.750 -3.742", "O 0.656 -1.557 -1.082", "Sn 0.322 0.184 2.629", "F 1.947 0.155 3.778", "F -0.617 1.487 3.807", "F -0.435 -1.364 3.624", "O -1.541 -1.120 -3.175", "O -1.474 0.019 1.448", "O 1.319 -1.228 1.353", "O 1.019 1.589 1.358", "H -2.369 0.918 -1.273", "H 1.604 1.930 -1.547", "H 0.190 0.455 -4.543", "H 1.452 -2.110 1.739", "H -1.469 0.412 0.498", "H 0.187 -2.395 -1.227", "H -1.855 -0.874 1.393", "H 1.012 -1.359 0.377", "H -2.120 -1.632 -2.586", "H 1.226 1.295 -0.119", "H 0.553 2.435 1.463"]}, "run_times": ["search by a learned potential (OrbMol-v2) plus a model of solvation (24 atoms): 555 s on 32 vCPUs (AMD EPYC).", "convergence of saddles, with the descents to their ends, by B3LYP-D4 in C-PCM water, in PySCF, 2 runs (24 atoms): 547 to 859 s each on 8 vCPUs (AMD EPYC).", "relaxation of the lowest candidates by B3LYP-D4 in C-PCM water, in PySCF, 4 runs (12 to 24 atoms): 400 to 677 s each on 8 vCPUs (AMD EPYC, Intel Xeon).", "search by a learned potential (OrbMol-v2) plus a model of solvation, 5 runs (12 to 24 atoms): 78 to 489 s each on 16 vCPUs (AMD EPYC, Intel Xeon).", "vibrations by B3LYP-D4 in C-PCM water, in PySCF, 4 runs (12 to 24 atoms): 161 to 1,446 s each on 16 vCPUs (AMD EPYC, Intel Xeon).", "def2-TZVPD single points in PySCF, in four functionals in SMD water, and in ωB97M-V also in C-PCM and a vacuum, 5 runs (24 atoms): 549 to 731 s each on 8 vCPUs (AMD EPYC, Intel Xeon).", "relaxation of the lowest candidates by B3LYP-D4 in C-PCM water, in PySCF, 4 runs (3 to 12 atoms): 17 to 133 s each on 4 vCPUs (AMD EPYC).", "vibrations by B3LYP-D4 in C-PCM water, in PySCF, 4 runs (3 to 12 atoms): 7 to 235 s each on 4 vCPUs (AMD EPYC, Intel Xeon).", "search by a learned potential (OrbMol-v2) plus a model of solvation, 3 runs (3 to 9 atoms): 10 to 143 s each on 4 vCPUs (AMD EPYC).", "def2-TZVPD single points in PySCF, in four functionals in SMD water, and in ωB97M-V also in C-PCM and a vacuum, 5 runs (3 to 12 atoms): 18 to 264 s each on 4 vCPUs (AMD EPYC, Intel Xeon)."]}